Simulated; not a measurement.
{"formula": "AuAsP2O8", "space_group": "C2/m", "property": "effective masses", "method": {"name": "r²SCAN without spin–orbit coupling or phonons, as the bare bands' conductivity masses, averaged over each edge's carriers at 300 K", "program": "The DFT code and BoltzTraP2 26.3.1", "known_error": "We have no test on bands as narrow as its holes', whose masses depend strongly on the functional, and whose real carriers often hop as small polarons, while in our tests the electrons' masses of 12 semiconductors were 8% off HSE06's."}, "notes": ["A carrier's mass is the harmonic mean over directions.", "The distance to the next band is the least at one k-point, among the states within 0.1 eV of the edge.", "Spin–orbit coupling on its heavy atoms can change the masses markedly.", "Values are capped at 50 mₑ. A heavier mass is only rough, and the interpolation's noise can make it far too light.", "Coordinates of k are in the reciprocal axes of the conventional cell.", "The remaining notes are on the crystal's structure and ground state.", "In our tests on compounds of Rh, Ir, Pd, Pt or Au with oxygen or a halogen, the gap in r²SCAN was typically 30 to 50% narrower than HSE06's, which may itself be too wide.", "With spin–orbit coupling a gap in r²SCAN is usually too narrow, so it needn't be nearer the real one than the gap without."], "values": {"electron_mass_mₑ": 0.84, "electron_masses_by_direction_mₑ": {"along b": 0.52, "along [101]": 0.71, "at 4° from [10−1]": 4.1}, "electron_density_of_states_mass_mₑ": 1.4, "effective_density_of_conduction_states_at_300_K_per_cm3": 4.3e+19, "conduction_bottom_at": "Γ", "distance_to_the_next_conduction_band_eV": 2.66, "hole_mass_mₑ": 8.4, "hole_masses_by_direction_mₑ": {"along b": 4.7, "at 3° from [101]": 7.9, "at 7° from [10−1]": "over 50"}, "hole_density_of_states_mass_mₑ": 15, "effective_density_of_valence_states_at_300_K_per_cm3": 1.4e+21, "valence_top_at": "near k = (0.1, 0.55, 0.44)", "distance_to_the_next_valence_band_eV": 0.09}, "structure": {"cell": {"a": 7.888, "b": 5.004, "c": 8.444, "beta": 99.98}, "sites": [["Au", "2a", 0, 0, 0], ["As", "2c", 0, 0, 0.5], ["P", "4i", 0.3206, 0, 0.3192], ["O", "4i", 0.2163, 0, 0.4584], ["O", "4i", 0.2267, 0, 0.1517], ["O", "8j", 0.0585, 0.2512, 0.6552]], "relaxed_in": "r²SCAN", "starting_structure": "a calculated one from the Alexandria database"}, "ground_state": {"method": "r²SCAN", "program": "dft", "energy_above_hull_meV_per_atom": 49, "magnetic_order": "none"}, "notes_on_the_results": {"notes": ["Holes, whose edge lies at a point near k = (0.1, 0.55, 0.44): 4.74 mₑ along b, 7.93 at 3° from [101] and 56 at 7° from [10−1], with a harmonic mean of 8.45. Their density-of-states mass, with all bands and valleys, is 14.9 mₑ. At the edge's own wavevector, the next band lies 0.30 eV lower. Among the states within 0.1 eV of the edge, that vertical distance falls to about 0.09 eV."]}, "run_times": {"this_property": ["r²SCAN single point with band energies, 2 runs (12 atoms, 64 k-points): 8 s (bands at 1 k-point) and 14 s (bands at 86 k-points) on 4 vCPUs (AMD EPYC).", "r²SCAN single point with band energies, 4 runs (12 atoms, 64 k-points): from 11 s to 19 s (both of those: bands at 320 k-points) on 16 vCPUs (AMD EPYC), summing to 56 s.", "BoltzTraP2, band interpolation and Boltzmann transport (12 atoms, 4 bands, 600 irreducible k-points): 7 s on 4 vCPUs (AMD EPYC).", "Together these used 17 vCPU-minutes."]}}